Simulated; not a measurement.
{"formula": "HfTi7N8", "space_group": "Fm-3m", "property": "pair of antisites", "of": {"defect": "Hf and Ti on each other's sites", "charge": 0}, "method": {"name": "r²SCAN supercell, relaxed in a fixed cell", "program": "dft", "known_error": "It wasn't checked against measurement; in seven tests a larger cell changed it by up to 0.34 eV, and may change it by more where the two atoms aren't neighbours or leave their sites."}, "notes": ["Two nearby atoms of unlike elements, from among Hf and Ti, were exchanged in a supercell of 96 atoms that repeats every 10.5 Å, and all atoms were relaxed in the fixed cell.", "An element's sites are numbered in the order in which the structure lists them.", "The values leave out spin–orbit coupling."], "values": {"energy_to_exchange_two_nearby_atoms_eV": -0.12}, "structure": {"cell": {"a": 8.554}, "sites": [["Hf", "4a", 0, 0, 0], ["Ti", "4b", 0.5, 0.5, 0.5], ["Ti", "24d", 0, 0.25, 0.25], ["N", "8c", 0.25, 0.25, 0.25], ["N", "24e", 0.254, 0, 0]], "relaxed_in": "r²SCAN", "starting_structure": "an ordered model of a disordered alloy, made by putting other elements into a structure from the Materials Project or the Crystallography Open Database and relaxing it with the learned potential PET-OMat"}, "ground_state": {"method": "r²SCAN", "program": "dft", "energy_above_hull_meV_per_atom": 19, "magnetic_order": "none"}, "notes_on_the_results": {"notes": ["The cheapest pair is Hf–Ti2 (3.02 Å), whose exchange takes −0.12 eV. Since that is below zero, the crystal is lower with some atoms exchanged than in this order.", "The mean distance to the atoms that were nearest to each site goes from 2.17 to 2.14 Å with Ti on Hf's site (6 N) and from 2.14 to 2.18 Å with Hf on Ti2's site (6 N).", "A learned potential (PET-OMat) gave DFT its first guesses, and found no other low minimum by pushing the atoms around this pair, leaving aside any in which it goes back. Also relaxed: Hf–Ti1 (4.28 Å), 0.10 eV higher."]}, "run_times": {"this_property": ["The learned potential PET-OMat, relaxations of a supercell with an antisite pair (96 atoms, 2 defect positions): 29 s on 16 vCPUs (AMD EPYC).", "r²SCAN relaxation in a fixed cell, 3 runs (96 atoms, 3×3×3 k-mesh): from 69 s (3 steps) to 2.3 min (4 steps) on 16 vCPUs (AMD EPYC), summing to 5.0 min.", "r²SCAN single point, 6 runs (96 atoms): from 2.5 min (3×3×3 k-mesh, spin-polarised) to 8.3 min (180 k-points) on 16 vCPUs (AMD EPYC), summing to 26 min.", "r²SCAN single point, 2 runs (16 atoms): 15 s (162 k-points) and 68 s (1,080 k-points) on 4 vCPUs (AMD EPYC).", "Together these used 8.6 vCPU-hours.", "Its runs, timed or not, include those on the perfect crystal."]}}